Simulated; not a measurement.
{"formula": "YGa2", "space_group": "P6/mmm", "property": "relaxed structure and ground state", "method": {"name": "revPBE+D3", "program": "dft", "in_general": "The crystal is relaxed with density functional theory in a plane-wave PAW code, using revPBE+D3, with spin. That is revPBE, a GGA functional, with the D3(BJ) correction for dispersion forces. DFT starts from a learned potential's guess (PET-MAD or PET-OMat) where that lies near the starting structure, and from the starting structure too where the guess goes far. A few collinear magnetic orders are tried wherever a moment survives, and the relaxation keeps the starting symmetry unless such an order lowers it. All this is at 0 K, for perfectly ordered crystals, without zero-point energy, spin–orbit coupling or a Hubbard U."}, "values": {"volume_Å3_per_atom": 20.07, "density_g_per_cm3": 6.3, "formation_energy_eV_per_atom": -0.728, "band_gap_eV": 0.0, "magnetic_order": "none"}, "structure": {"cell": {"a": 4.185, "c": 3.97}, "sites": [["Y", "1a", 0, 0, 0], ["Ga", "2d", "1/3", "2/3", 0.5]], "relaxed_in": "revPBE+D3", "starting_structure": "a measured one from the Crystallography Open Database", "before_relaxation": {"space_group": "P6/mmm", "cell": {"a": 4.217, "c": 4.111}, "sites": [["Y", "1a", 0, 0, 0], ["Ga", "2d", "1/3", "2/3", 0.5]]}}, "measured": ["Measured at an unlisted temperature: a = 4.217 Å and c = 4.111 Å (Yatsenko et al., Journal of the Less-Common Metals 64, 185, 1979; COD 1523117). The relaxed volume is 4.9% smaller."], "notes_on_the_results": {"notes": ["Relaxed YGa₂: space group P6/mmm, 3 atoms in the primitive cell, 20.07 Å³ per atom, 6.30 g/cm³", "Neighbours: Y has 12 Ga at 3.13 Å. Ga has 3 Ga at 2.42 Å and 6 Y at 3.13 Å. The shortest Y–Y distance is 3.97 Å.", "Formation energy: −0.728 eV per atom, from hcp Y (space group P6_3/mmc) and α-Ga (space group Cmce).", "Magnetism: no moments. No lower state came from starting with parallel spins.", "Band gap (revPBE+D3): none, so it is a metal. The density of states at the Fermi level, averaged over about 0.1 eV, is 0.42 per eV per atom."]}, "run_times": {"this_calculation": ["revPBE+D3 single point, 4 runs (3 atoms): from 4 s (9×9×9 k-mesh, light settings) to 5 s (9×9×9 k-mesh, spin-polarised, light settings) on 4 vCPUs (Intel Xeon), summing to 18 s.", "revPBE+D3 relaxation, 2 runs (3 atoms): 6 s (9×9×9 k-mesh, 6 steps) and 12 s (4,352 k-points, 5 steps) on 4 vCPUs.", "revPBE+D3 single point with band energies (3 atoms, 10×10×10 k-mesh, bands at 288 k-points): 6 s on 4 vCPUs (AMD EPYC).", "s-dftd3, D3 dispersion energies at several volumes (3 atoms): 1 s on 4 vCPUs (AMD EPYC).", "Together these used 2.9 vCPU-minutes."]}}